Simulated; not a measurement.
{"fragment": "HBr", "formula": "HBr", "covered_by": "N*, 9 in the cell, or 8.0 a nm²", "face": "Mo(110)", "about": "Part of a network of reactions for the thermal atomic layer deposition of Mo on itself. The slab was cut from the crystal at rev-vdW-DF2's lattice (a = 3.149 Å), and is 6.7 Å thick, with its lowest 50% of atoms held. In rev-vdW-DF2's tests of this slab with Cl, CO and an adatom, a finer k-mesh than the energies' moved an energy of adsorption by up to 0.03 eV (1.5%), a wider cell (where the site was the same) by 0.02 eV (0.8%), and more held layers by 0.02 eV (0.9%), where the percentages are of those energies' mean size. ", "method": "Plane-wave PAW DFT in our DFT code. rev-vdW-DF2 made the structures and vibrations, from starts that learned potentials proposed, and r²SCAN+rVV10, optB88-vdW and RPBE are single points on those structures. optB88-vdW is close kin to rev-vdW-DF2, so their agreement shows little. RPBE has no dispersion, so it binds large fragments too weakly, to the slab and to each other. A star marks what is adsorbed. Energies are electronic, with no zero-point energy unless they say so. PET-MAD ran with D3 dispersion. The slab is Mo64, with its lowest 32 atoms held, in a cell of 1.12 nm² by 22.5 Å, with a dipole correction. Its k-mesh is 2×2 shifted for structures and 3×3 for energies, which are extrapolated from a Gaussian smearing of 0.2 eV. Each energy had a search for lower electronic states. rev-vdW-DF2's also tested for a magnet, and the other methods have spin only where it found one. In a bond or a structure the slab's atoms are marked (s) and the layer's (l), and z is from the slab's highest atom under the layer alone. Atoms count as bonded within 1.22 times the sum of their covalent radii plus 0.1 Å, and hollows of different stacking aren't told apart. Wavenumbers are with the slab held still, so by the reduced mass the stretch of a bond to one of its atoms is too low, by up to about half where that atom is much the lighter. The layer is held still too, so the stretch of a heavy atom's bond to one of its light atoms can be several times too low. The layer's copies are spectators, and whatever the equation names is added to them. Every structure has that same count, which stay whole on the slab but are arranged anew, and its energy is taken against the layer alone, as its own search arranged it, which needn't be the lowest way. What is added can squeeze the spectators into the rest of a small cell, which can cost more than on a wide face at this coverage. Only a metal atom that is added, bare or in a complex, may bond to spectators, and not if one of its ligands is their like. Any other bond to one counts as another species, and so as another step. Whether such a layer would form, or last at a process's temperature, isn't tested here.", "the_layer_alone_in_rev-vdW-DF2": {"copies_by_their_bonds": {"N to 3 Mo": 6, "N to 4 Mo": 3}}, "known_errors": ["Against 9 binding energies of H, O and small molecules on Ru, Rh and Ir, derived from measurements, the mean absolute error was 0.33 eV (29% of the mean size) in rev-vdW-DF2, 0.49 (43%) in r²SCAN+rVV10, 0.33 (29%) in optB88-vdW and 0.29 (25%) in RPBE. In rev-vdW-DF2, all of them were too strong. RPBE's error is mostly that of NH₃ and two alkanes, which it binds too weakly or not at all. In rev-vdW-DF2, 7 differences between them of over 0.2 eV (0.61 on average) were 25% off, and 100% had the right sign. So rev-vdW-DF2 missed our pass mark (0.2 eV and 25%, with differences under 50% off and 85% right in sign). Trends between faces are barely tested. No measured case had a halogen, a precursor or a large ligand, or was on Mo or a compound.", "That check is of clean faces. Among spectators only two values were checked, water's binding among O on Ru and CO's barrier to burning among O on Rh (with 0.44 of a layer, against the measured 0.5), and the mean absolute error was 0.18 eV (20% of the mean size) in rev-vdW-DF2, 0.33 (37%) in r²SCAN+rVV10, 0.18 (21%) in optB88-vdW and 0.27 (30%) in RPBE. These are too few for a pass.", "A lower arrangement may exist. A fragment that is no step's reactant has seldom had such a start.", "Of 161 random states and tops on covered faces, a search twice as long from another seed found one lower by over 0.1 eV for 29 (18%), by 1.12 eV at most, and only a higher one for 25. It found one for 1 of the 2 that had none.", "In 14 random cases with no spin in the narrower cells, VASP's r²SCAN+rVV10 gave the saddles' heights over their two ends within 0.008 eV of this program's on average (1.0% of their mean size), and 0.04 eV at worst."], "search": "The learned potential PET-MAD relaxed 56 starts, and then 32 changes to the lowest. Some were set aside, as it bonded to a spectator (26 starts); it broke up (12 starts). Another learned potential relaxed the lowest again. DFT relaxed 4 of the proposed structures.", "reaction": "HBr(g) → HBr*", "its_energy_eV": {"covered": {"rev-vdW-DF2": -0.29, "r²SCAN+rVV10": -0.36, "optB88-vdW": -0.34, "RPBE": 0.14, "range": "0.50 eV, 177% of their mean size (0.07 eV without RPBE)", "signs": "differ, but only by RPBE's"}, "clean": {"rev-vdW-DF2": -0.52, "r²SCAN+rVV10": -0.58, "optB88-vdW": -0.5, "RPBE": 0.05}}, "rise_from_the_clean_face_eV": {"rev-vdW-DF2": 0.23, "r²SCAN+rVV10": 0.22, "optB88-vdW": 0.17, "RPBE": 0.1, "range": "0.13 eV, 72% of their mean size (0.06 eV without RPBE)", "signs": "agree"}, "in_rev-vdW-DF2": {"bonded": "no bond to the slab", "bonded_on_the_clean_face": "Br to 2 Mo", "bonds_to_the_slab_Å": "none, and the nearest contact is 3.13 Å", "own_bonds_Å": {"Br1–H2": 1.45}, "bader_charge_e": 0.03, "bader_charges_e": {"Br1": -0.14, "H2": 0.17}, "work_function_eV": {"the_layer_alone": 5.47, "with_it": 5.4}, "wavenumbers_cm-1": "20 35 43 256 335 2364", "to_the_nearest_spectators_Å": ["H2–N(l) 2.28", "Br1–N(l) 3.45", "Br1–N(l) 3.56"], "structure_Å": "Br1 0.00 0.00 3.23; H2 -0.51 1.26 2.73; N(l) -0.72 2.68 0.97; N(l) -2.60 0.25 0.97; N(l) 1.13 -2.51 0.98"}, "notes": ["HBr* is bound differently on the clean face (Br to 2 Mo), so the two faces' values are of unlike states."], "run_times": ["a search for a fragment's layers with the learned potential PET-MAD (86 atoms): 2,232 s on 16 vCPUs (AMD EPYC).", "anneals by molecular dynamics, and relaxations with a learned potential, and not DFT (73 atoms): 90 s on one shared H100.", "relaxations with a learned potential, and not DFT, 2 runs (73 to 75 atoms): 1 to 3 s each on one shared H100.", "rev-vdW-DF2 relaxation of a slab in our DFT code, 8 runs (73 to 75 atoms): 52 to 448 s each on 16 vCPUs (AMD EPYC, Intel Xeon).", "rev-vdW-DF2 single point on a slab in our DFT code, with a search for lower electronic states, 3 runs (73 to 75 atoms): 69 to 304 s each on 16 vCPUs (AMD EPYC, Intel Xeon).", "a search for a fragment's poses with the learned potential PET-MAD (66 atoms): 82 s on 16 vCPUs (AMD EPYC).", "a search for a fragment's poses among spectators with the learned potential PET-MAD (75 atoms): 237 s on 16 vCPUs (AMD EPYC).", "r²SCAN+rVV10 single point on a slab in our DFT code, with a search for lower electronic states, 2 runs (73 to 75 atoms): 105 to 171 s each on 16 vCPUs (AMD EPYC).", "optB88-vdW single point on a slab in our DFT code, with a search for lower electronic states, 2 runs (73 to 75 atoms): 43 to 49 s each on 16 vCPUs (AMD EPYC).", "RPBE single point on a slab in our DFT code, with a search for lower electronic states, 2 runs (73 to 75 atoms): 35 to 78 s each on 16 vCPUs (AMD EPYC, Intel Xeon).", "rev-vdW-DF2 force constants of an adsorbate by finite differences in our DFT code (75 atoms): 201 s on 16 vCPUs (Intel Xeon)."]}